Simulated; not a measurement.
{"formula": "NbFe4Cu", "space_group": "F-43m", "property": "relaxed structure and formation energy", "method": {"name": "r²SCAN", "program": "dft", "known_error": "On magnetic metals in our tests, it missed measured formation enthalpies by 0.08 eV per atom and volumes by 2% on average. Its competing phases and elements may have used any of our builds. Put on one zero, their energies agreed within 0.13 meV per atom in nine of ten, but about one magnetic run in fifty ended in another state."}, "notes": ["A learned potential took the relaxation's first steps, and DFT finished it. No distortion of lower symmetry was looked for, except any that an order of spins or orbitals brings, so the crystal may be unstable against one.", "The hull is built from a list of measured and predicted phases of these elements, in the same method. Most of those were relaxed by a learned potential and then loosely by DFT, which in a few left the potential's cell as it was.", "In our tests the cohesive energies of 22 transition metals missed by 0.4 eV per atom on average, and a compound carries its elements' errors in proportion.", "The states at the Fermi level are averaged over about 0.1 eV.", "The formation energy is relative to bcc Nb, ferromagnetic bcc Fe and fcc Cu.", "Our list of phases has no other structure of this formula, so none was compared.", "r²SCAN puts the magnetic metals Cr, Fe and Co too low in energy beside many of their compounds, so one that has been made can seem unstable, most of all where that element is among its competing phases. In our tests, the formation energies of CoSb, Co₂P, Zr₂Co, HfCo₂, FeGe, FeSi and Cr₃Si lay about 0.1 to 0.2 eV per atom above measured ones, but those of Pt's alloys with Cr or Fe (CrPt₃, FePt, FePt₃ and Fe₃Pt) lay about as far below.", "r²SCAN can give a metal moments that are too large, or that the real one lacks, and can choose the wrong order."], "structure": {"cell": {"a": 6.726}, "sites": [["Nb", "4a", 0, 0, 0], ["Fe", "16e", 0.6249, 0.6249, 0.6249], ["Cu", "4c", 0.25, 0.25, 0.25]], "relaxed_in": "r²SCAN", "before_relaxation": {"source": "a calculated one from the Alexandria database", "space_group": "F-43m", "cell": {"a": 6.688}, "sites": [["Nb", "4a", 0, 0, 0], ["Fe", "16e", 0.6238, 0.6238, 0.6238], ["Cu", "4c", 0.25, 0.25, 0.25]]}}, "values": {"formation_energy_eV_per_atom": 0.09, "energy_above_hull_meV_per_atom": 108, "cohesive_energy_eV_per_atom": 4.74, "band_gap_eV": 0.0, "states_at_fermi_level_per_eV_per_atom": 1.07, "unenhanced_sommerfeld_coefficient_mJ_per_K2_per_mol_of_atoms": 2.53, "density_g_per_cm3": 8.29, "volume_Å3_per_atom": 12.68, "magnetic_order": "ferrimagnetic", "kind_of_order_is_decided_in_this_method": true, "net_moment_μB_per_formula_unit": 7.61, "dimensions_of_bonding": 3, "is_polar": false, "nearest_neighbours_Å": {"Fe–Fe": 2.38, "Fe–Cu": 2.79, "Nb–Fe": 2.79}, "neighbours": {"Nb": "12 Fe at 2.79 Å and 4 Cu at 2.91 Å", "Fe": "6 Fe at 2.38 Å, 3 Cu at 2.79 Å and 3 Nb at 2.79 Å [icosahedron]", "Cu": "12 Fe at 2.79 Å and 4 Nb at 2.91 Å"}, "lowest_mixture_of_other_formulas": [{"formula": "NbFe5", "space_group": "F-43m", "share_of_atoms": 0.8, "formation_energy_eV_per_atom": -0.019, "structure_is_from": "Alexandria"}, {"formula": "NbCu2", "space_group": "P6/mmm", "share_of_atoms": 0.1, "formation_energy_eV_per_atom": -0.02, "structure_is_by_analogy": true}, {"formula": "Cu", "share_of_atoms": 0.1}], "energy_above_that_mixture_meV_per_atom": 108}, "run_times": {"relaxation_and_ground_state": ["The learned potential PET-OMat, first guess at the structure, which DFT may not use (6 atoms): 10 s on 4 vCPUs (AMD EPYC).", "r²SCAN single point, 3 runs (6 atoms, spin-polarised): from 13 s (5×5×5 k-mesh) to 18 s (432 k-points, light settings) on 4 vCPUs (AMD EPYC), summing to 46 s.", "r²SCAN relaxation (6 atoms, 8×8×8 k-mesh, spin-polarised, 9 steps): 25 s on 4 vCPUs (AMD EPYC).", "r²SCAN relaxation (12 atoms, 256 k-points, spin-polarised, 7 steps): 35 s on 16 vCPUs (AMD EPYC).", "r²SCAN single point, 16 runs: from 6 s (6 atoms, 432 k-points, light settings) to 41 s (12 atoms, 216 k-points, spin-polarised, light settings) on 4 vCPUs (AMD EPYC), summing to 5.6 min.", "r²SCAN single point, 2 runs (12 atoms, spin-polarised): 17 s (216 k-points, light settings) and 39 s (576 k-points) on 16 vCPUs (AMD EPYC).", "r²SCAN single point with band energies (6 atoms, 11×11×11 k-mesh, bands at 108 k-points, spin-polarised): 23 s on 4 vCPUs (AMD EPYC).", "Together these used 54 vCPU-minutes."]}}